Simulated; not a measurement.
{"formula": "BaPb3Cl8", "space_group": "I4/mmm", "property": "relaxed structure and formation energy", "method": {"name": "r²SCAN+rVV10", "program": "dft"}, "notes": ["A learned potential took the relaxation's first steps, and DFT finished it. No distortion of lower symmetry was looked for, except any that an order of spins or orbitals brings, so the crystal may be unstable against one.", "The values with spin–orbit coupling rest on a further run, with no atom moved. All the others leave it out. In our tests on four compounds of Pb, formation energies lay 0.12 eV per atom below measured enthalpies on average without the coupling, and 0.03 below with it.", "The hull is built from a list of measured and predicted phases of these elements, in the same method. Most of those were relaxed by a learned potential and then loosely by DFT, which in a few left the potential's cell as it was.", "Without spin–orbit coupling, which lowers free atoms of Tl, Pb, Bi and Po, the cohesive energy is too high.", "A label such as Pb1 counts that element's sites, in the structure's order.", "The formation energy is relative to bcc Ba, fcc Pb and Cl₂ molecules.", "Without spin–orbit coupling, the gap in r²SCAN+rVV10 of a halide of Tl or Pb is typically about 10% too narrow.", "With spin–orbit coupling a gap in r²SCAN+rVV10 is usually too narrow, so it needn't be nearer the real one than the gap without."], "values": {"formation_energy_eV_per_atom": -1.821, "energy_above_hull_meV_per_atom": 35, "cohesive_energy_eV_per_atom": 3.66, "band_gap_eV": 3.67, "gap_is_direct": false, "least_direct_gap_eV": 4.01, "density_g_per_cm3": 4.96, "volume_Å3_per_atom": 29.09, "magnetic_order": "none", "formation_energy_with_spin_orbit_eV_per_atom": -1.737, "band_gap_with_spin_orbit_eV": 3.2, "least_direct_gap_with_spin_orbit_eV": 3.57, "dimensions_of_bonding": 3, "is_polar": false, "nearest_neighbours_Å": {"Pb–Cl": 3.02, "Ba–Cl": 3.12}, "neighbours": {"Ba": "8 Cl at 3.12 Å [BaCl₈ cube]", "Pb1": "8 Cl at 3.02 Å [PbCl₈ cube]", "Pb2": "8 Cl at 3.03 Å [PbCl₈ cube]", "Cl": "3 Pb (1 at 3.02 and 2 at 3.03 Å) and 1 Ba at 3.12 Å"}, "lowest_mixture_of_other_formulas": [{"formula": "PbCl2", "space_group": "Pnma", "share_of_atoms": 0.75, "formation_energy_eV_per_atom": -1.464, "structure_is_from": "the Materials Project"}, {"formula": "BaCl2", "space_group": "Pnma", "share_of_atoms": 0.25, "formation_energy_eV_per_atom": -3.03, "structure_is_from": "the Materials Project"}], "energy_above_that_mixture_meV_per_atom": 35}, "structure": {"cell": {"a": 7.043, "c": 14.073}, "sites": [["Ba", "2a", 0, 0, 0], ["Pb", "2b", 0, 0, 0.5], ["Pb", "4d", 0, 0.5, 0.25], ["Cl", "16m", 0.2443, 0.2443, 0.3723]], "relaxed_in": "r²SCAN+rVV10", "before_relaxation": {"source": "a calculated one, made by putting other elements into a structure from the Materials Project or the Crystallography Open Database and relaxing it with the learned potential PET-OMat", "space_group": "I4/mmm", "cell": {"a": 7.151, "c": 14.29}, "sites": [["Ba", "2a", 0, 0, 0], ["Pb", "2b", 0, 0, 0.5], ["Pb", "4d", 0, 0.5, 0.25], ["Cl", "16m", 0.2443, 0.2443, 0.3724]]}}, "notes_on_the_results": {"notes": ["Through its 8 Cl, Ba shares edges with 12 Pb. Through its 8 Cl, each Pb shares edges with 4 Ba and 8 Pb.", "Another structure of this formula, one from Alexandria in space group Pm-3m, lies 1 meV per atom above the crystal, which counts as a tie, and has nearly the same volume.", "No moments survive from a start with parallel spins.", "The band gap is indirect, from the zone-boundary point k = (0.5, 0.5, 0) to the zone-boundary point k = (0, 0, 1). The least direct gap lies at the zone-boundary point k = (0, 0, 1). Here k is in the reciprocal axes of the conventional cell."], "on_the_method": {"known_error": "On compounds with a large volume per atom in our tests, it missed measured formation enthalpies by 0.06 eV per atom and volumes by 1.7% on average. Its competing phases and elements may have used any of our builds. Put on one zero, their energies agreed within 0.13 meV per atom in nine of ten, but about one magnetic run in fifty ended in another state."}}, "run_times": {"relaxation_and_ground_state": ["r²SCAN+rVV10 single point, 2 runs (12 atoms): 8 s (16 k-points) and 15 s (32 k-points, spin-polarised) on 4 vCPUs (Intel Xeon).", "r²SCAN+rVV10 relaxation (12 atoms, 32 k-points, 5 steps): 17 s on 4 vCPUs (Intel Xeon).", "r²SCAN+rVV10 relaxation (12 atoms, 147 k-points, 2 steps): 7 s on 16 vCPUs (Intel Xeon).", "r²SCAN+rVV10 single point with band energies (12 atoms, 32 k-points, bands at 42 k-points): 9 s on 16 vCPUs (Intel Xeon).", "r²SCAN+rVV10 single point with band energies, 2 runs (12 atoms, 32 k-points): 12 s (bands at 10 k-points) and 16 s (bands at 25 k-points) on 4 vCPUs (Intel Xeon).", "r²SCAN+rVV10+SOC single point with band energies, 2 runs (12 atoms, 16 k-points): 9 s (bands at 9 k-points) and 17 s (with a search for the band edges over many further k-points) on 16 vCPUs (Intel Xeon).", "Together these used 16 vCPU-minutes."]}}